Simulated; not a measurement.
{"formula": "Sc4P2Se", "space_group": "R-3m", "property": "Bader charges", "method": {"name": "r²SCAN, with Bader's analysis of the density", "program": "our DFT code", "known_error": "In our tests on over 100 crystals, our DFT code's and VASP's mean charges of an element differed by 0.01 e in the median, and by about 0.3 e at most, in perchlorates, where our DFT code's match a calculation with all the electrons."}, "notes": ["Sites are numbered by element in the order of the structure's list, and are given only where an element's atoms differ by 0.05 e or more.", "A Bader charge is not an oxidation state: in a salt it's usually smaller, and in an alloy it also counts how the atoms share the space.", "Our own script averages the atoms' charges, and gives any maximum of the density on a bond between two like atoms of a non-metal or metalloid to those atoms.", "Electrons between the atoms, as in an electride, count as an atom's unless the density has a maximum there.", "The remaining notes are on the crystal's structure and ground state.", "r²SCAN can give a metal moments that are too large, or that the real one lacks, and can choose the wrong order."], "structure": {"cell": {"a": 3.73, "c": 36.287}, "sites": [["Sc", "6c", 0, 0, 0.1282], ["Sc", "6c", 0, 0, 0.2853], ["P", "6c", 0, 0, 0.4213], ["Se", "3a", 0, 0, 0]], "relaxed_in": "r²SCAN", "starting_structure": "a calculated one from the Alexandria database"}, "values": {"mean_charges_e": {"Sc": 1.35, "P": -1.99, "Se": -1.4}, "charges_of_unlike_sites_e": {"Sc1": 1.03, "Sc2": 1.67}, "mean_basin_volumes_Å3": {"Sc": 15.1, "P": 28.4, "Se": 28.5}}, "ground_state": {"method": "r²SCAN", "program": "our DFT code", "energy_above_hull_meV_per_atom": 71, "magnetic_order": "antiferromagnetic"}, "run_times": {"this_property": ["Our DFT code, r²SCAN single point with Bader charges, 2 runs (14 atoms, 392 k-points, spin-polarised): 20 to 33 s each on 16 vCPUs (AMD EPYC)."]}}